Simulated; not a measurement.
{"formula": "Ho2Ni2In", "space_group": "P4/mbm", "property": "plasma frequency and Fermi velocity", "method": {"name": "r²SCAN", "program": "Our DFT code and BoltzTraP2 26.3.1", "known_error": "In our tests on 28 metals, its plasma frequencies missed the measured ones by 13% in the median and were mostly too high, most of all in the magnets Fe and FeSn, at 1.7 and 2.6 times the measured."}, "notes": ["BoltzTraP2 interpolated the bands from 1782 irreducible k-points. The sums over the Fermi surface are at 300 K, without spin–orbit coupling. The plasma frequency is Drude's, unscreened. All electrons are taken to have one mean free path λ, which isn't calculated. Correlations that make electrons heavier are left out.", "The remaining notes are on the crystal's structure and ground state.", "A real form can lie above another if it is made at high pressure or temperature. DFT can also misrank two forms, as r²SCAN puts rutile above anatase, and hcp Co above bcc.", "Ho is calculated as trivalent, with its 4f electrons held in the core, so their moment and levels are left out. Its PAW file is pslibrary's, regenerated with an added f projector that was set by agreement with VASP."], "structure": {"cell": {"a": 7.324, "c": 3.596}, "sites": [["Ho", "4g", 0.1757, 0.6757, 0], ["Ni", "4h", 0.3811, 0.8811, 0.5], ["In", "2b", 0, 0, 0.5]], "relaxed_in": "r²SCAN", "starting_structure": "a calculated one from the Materials Project"}, "values": {"plasma_frequency_eV": 3.92, "rms_fermi_velocity_1e5_m_per_s": 4.49, "resistivity_times_mean_free_path_1e-16_ohm_m2": 15.7, "lowest_plasma_frequency_eV": 3.58, "highest_plasma_frequency_eV": 4.52, "resistivity_times_mean_free_path_along_best_axis_1e-16_ohm_m2": 12.5, "resistivity_times_mean_free_path_along_worst_axis_1e-16_ohm_m2": 17.9}, "ground_state": {"method": "r²SCAN", "program": "our DFT code", "energy_above_hull_meV_per_atom": 29, "magnetic_order_without_4f_moments": "none"}, "notes_on_the_results": {"notes": ["The plasma frequency is 3.58 eV in the ab plane and 4.52 along c, with a root mean square of 3.92. On their own k-mesh, these sums have 0.56 states per eV and atom at the Fermi level.", "The resistivity times λ is 17.9 × 10⁻¹⁶ Ω m² in the ab plane and 12.5 along c, with a harmonic mean of 15.7.", "The remaining notes are on the crystal's structure and ground state.", "The crystal lies 29 meV per atom above another structure of this formula, one from the Materials Project in space group Cmmm."]}, "run_times": {"this_property": ["Our DFT code, r²SCAN single point with band energies (10 atoms, 224 k-points, bands at 54 k-points): 20 s on 4 vCPUs (AMD EPYC).", "Our DFT code, r²SCAN single point with band energies, 9 runs (10 atoms, 224 k-points): from 11 s (bands at 120 k-points) to 30 s (bands at 891 k-points) on 16 vCPUs (AMD EPYC), summing to 2.9 min.", "BoltzTraP2, band interpolation and Boltzmann transport, 5 runs (10 atoms, 10 bands): from 3 s (54 irreducible k-points) to 23 s (1,782 irreducible k-points) on 4 vCPUs (Intel Xeon), summing to 44 s.", "Together these used 51 vCPU-minutes."]}}